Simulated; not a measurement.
{"formula": "W3O6(P2O7)", "space_group": "P2_1/m", "property": "orbital make-up of the electronic states", "method": {"name": "r²SCAN+U (U = 3 eV on W), with Löwdin's projections of the states", "program": "our DFT code", "known_error": "In our tests on eleven compounds of Cr to Ni, VASP's U, which acts on other orbitals than our DFT code's, gave the d states 1 to 9 points more of the valence edge, in one made the lowest empty state another band's, and moved the d states' centre up by up to 0.4 eV and the anion's p down by up to 0.6 in the five where those were compared, while another choice of orbitals often changes a share by 10 to 60% of itself."}, "notes": ["Our DFT code projects the states on free atoms' orbitals, made orthogonal by Löwdin's method, and our own script averages over energy, so counts and shares are approximate.", "A shell's centre is the mean energy of the middle 80% of its filled states, over all its element's atoms, and its marks are the means around their 10% and 90% points. Its count includes its share of the bonds, so a formally empty shell has one too.", "What a shell has below the lowest energy that is counted, as in the 2s bands of N, O and F, is left out, so its count can be short.", "Energies are from the Fermi level, and states are counted down to −12 eV. A shell may have gaps between its marks, so its centre is a mean and needn't be a level. Weight in a distant band can pull a mark far out, and the centre too.", "The U lowers the filled states of the shell that it acts on and raises the empty ones, so these figures depend on its size.", "Densities of states are of both spins, and are converged to about 5%, except beside narrow peaks and in dips. Those at the Fermi level are averaged over about 0.1 eV, so beside a steep edge they take in its tail.", "The rest of the states lies in shells that aren't named, such as most elements' outer s, or in no orbital, as between the atoms. Most metals' empty p shells aren't projected on, so their neighbours' counts and shares take in part of that weight.", "These states are calculated without spin–orbit coupling, which would split W 5d.", "The remaining notes are on the crystal's structure and ground state.", "r²SCAN+U can choose the wrong magnetic order, or give one to a crystal that really has none.", "With a U, an order of the d orbitals can distort a crystal far more than it really does."], "caution": "The crystal's structure or ground state is in some doubt; see the notes after the results.", "structure": {"cell": {"a": 12.047, "b": 5.342, "c": 15.583, "beta": 90.1}, "sites": [["W", "2e", 0.0843, 0.25, 0.3661], ["W", "2e", 0.131, 0.25, 0.6041], ["W", "2e", 0.2013, 0.25, 0.8389], ["W", "2e", 0.585, 0.25, 0.1405], ["W", "2e", 0.6279, 0.25, 0.9009], ["W", "2e", 0.7023, 0.25, 0.6617], ["P", "2e", 0.2024, 0.25, 0.0635], ["P", "2e", 0.4815, 0.25, 0.3521], ["P", "2e", 0.7014, 0.25, 0.4378], ["P", "2e", 0.9836, 0.25, 0.1532], ["O", "2e", 0.0423, 0.25, 0.2391], ["O", "2e", 0.0727, 0.25, 0.0783], ["O", "2e", 0.1264, 0.25, 0.4821], ["O", "2e", 0.1574, 0.25, 0.7264], ["O", "2e", 0.2164, 0.25, 0.9675], ["O", "2e", 0.5431, 0.25, 0.2688], ["O", "2e", 0.5706, 0.25, 0.4283], ["O", "2e", 0.6265, 0.25, 0.0164], ["O", "2e", 0.6613, 0.25, 0.7709], ["O", "2e", 0.7235, 0.25, 0.5328], ["O", "4f", 0.0255, 0.0008, 0.6132], ["O", "4f", 0.082, 0.5132, 0.8622], ["O", "4f", 0.1938, 0.5017, 0.3345], ["O", "4f", 0.2475, 0.0126, 0.1038], ["O", "4f", 0.2548, 0.5129, 0.6038], ["O", "4f", 0.3032, 0.0039, 0.8336], ["O", "4f", 0.4145, 0.0134, 0.3673], ["O", "4f", 0.4733, 0.5037, 0.1159]], "relaxed_in": "r²SCAN+U (U = 3 eV on W)", "starting_structure": "a measured one from the Crystallography Open Database"}, "values": {"filled_shells": {"W 5d": {"electrons_per_atom": 3.2, "centre_eV": -6.19, "lower_mark_eV": -9.3, "upper_mark_eV": -1.0}, "P 3p": {"electrons_per_atom": 1.0, "centre_eV": -7.89, "lower_mark_eV": -9.7, "upper_mark_eV": -4.8}, "O 2p": {"electrons_per_atom": 4.8, "centre_eV": -5.48, "lower_mark_eV": -8.9, "upper_mark_eV": -3.2}}, "states_at_the_fermi_level_per_eV_per_atom": 0.021, "mean_states_per_eV_per_atom_in_ranges_from_the_fermi_level": {"−1.5 to 0 eV": 0.074, "−0.3 to 0 eV": 0.026, "0 to 0.3 eV": 0.029, "0 to 1.5 eV": 0.16}, "shares_at_the_fermi_level_percent": {"W 5d": 72, "O 2p": 25, "the rest": 2}, "states_at_the_fermi_level_per_eV_per_atom_of_its_element": {"W 5d": 0.09, "P 3p": 0.001, "O 2p": 0.007}}, "ground_state": {"method": "r²SCAN+U", "program": "our DFT code", "energy_above_hull_meV_per_atom": 11, "magnetic_order": "ferrimagnetic", "kind_of_order_is_decided_in_this_method": false}, "notes_on_the_results": {"notes": ["Within 1.5 eV of the Fermi level the density of states, per eV and atom and averaged over about 0.1 eV, is highest (0.31) at the upper end of that range. Within 1.5 eV of the Fermi level it is lowest (0.009) at −1.30 eV.", "The remaining notes are on the crystal's structure and ground state.", "The crystal's relaxation began in space group Pnma with 72 atoms in the primitive cell, and didn't keep that symmetry.", "The magnetic order is undecided, since the lowest states are too close to rank with confidence.", "Against the structure on which the magnetic orders were first compared, the lowest one's relaxation shifts atoms by up to 0.14 Å.", "The electrons with a U may settle in several states, and this is the lowest that a search found in this cell.", "The ground state's Fermi level lies about 1.5 eV above a gap of about 1.0 eV, with 8 electrons between them for every 72 atoms.", "The crystal comes out as a metal with its U, which suits insulators: a U favours moments, and an order of charges or orbitals that would open a gap can be missed.", "The ground state leaves out spin–orbit coupling, which is strong on W, and can change or remove the moments, and with them the order and any gap."]}, "run_times": {"this_property": ["Our DFT code, r²SCAN+U single point with density of states (72 atoms, 63 k-points, 360-point k-mesh for the density of states, spin-polarised): 44 min on 16 vCPUs (AMD EPYC)."]}}